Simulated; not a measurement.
{"subject": "Ge with O on 1.56% of the Ge sites (6.8×10²⁰ cm⁻³)", "series": ["Dopants on 1.56% of the Ge sites of Ge (6.8×10²⁰ cm⁻³)", "O in Ge"], "host": {"name": "Ge", "space_group": "Fd-3m", "conventional_vectors_ang": {"a": [5.676, 0.0, 0.0], "b": [0.0, 5.676, 0.0], "c": [0.0, 0.0, 5.676]}, "about": "Its lattice was relaxed beforehand in our DFT code, with r²SCAN. Its conduction edge is taken at L, whose valleys hold nearly all of its electrons, though at this lattice most of these methods put the valley at Γ a little lower.", "conduction_edge_at": "L", "valence_edge_at": "Γ"}, "cell": {"about": "One neutral dopant in a periodic cell with the undoped lattice, so the dopants form an ordered array, all of them substitutional, with no pairs, clusters or compensating defects. It doesn't show whether so much can be dissolved, or how much of it would be active in a real sample. In particular, one neutral dopant can't form a negative DX centre by taking another's electron.", "formula": "Ge63O", "nearest_dopants_apart_ang": 11.4, "vectors_ang": [[11.353, 0.0, 0.0], [0.0, 11.353, 0.0], [0.0, 0.0, 11.353]]}, "structure": {"method": "r²SCAN in VASP 6.6.1 (our patched build), on a k-mesh of 3×3×3, through Γ, with our own optimiser. PBEsol first relaxed 6 starts with no symmetry in a cell of 64 atoms: the dopant on its site, with its neighbours moved out or in, with a bond broken in either of two ways, and shaken. r²SCAN then relaxed the lowest few there, each with the symmetry that it nearly had, and the best once more with no symmetry and a bond stretched. A form with less symmetry is taken only if it's lower by about 0.03 eV. In r²SCAN, a dopant whose valence differs from the replaced atom's began with a moment, and unless one is given lost it, or was lower without it. A hybrid's own relaxation, which wasn't run, might trap a carrier that this leaves free. This form came from a further start in r²SCAN, with one or two bonds broken and no moment.", "known_error": "The search can miss a lower form for a dopant with two or more spare electrons. ", "site": "Ge site, beside 4 Ge", "point_group": "mm2", "keeps_the_site's_symmetry": false, "dopant's_move_ang": 0.96, "bonds_ang": ["Ge 1.857", "Ge 1.857", "Ge 2.946", "Ge 2.946"], "the_replaced_atom's_bonds_ang": ["Ge 2.458", "Ge 2.458", "Ge 2.458", "Ge 2.458"], "atoms_near_the_dopant_ang": ["O 0.000 0.000 0.000", "Ge -0.622 -1.237 -1.237", "Ge -0.622 1.237 1.237", "Ge 2.404 -1.204 1.203", "Ge 2.404 1.204 -1.204", "Ge -1.935 -0.050 2.856", "Ge -1.935 0.050 -2.856", "Ge -1.935 2.856 -0.050", "Ge -1.935 -2.856 0.050", "Ge 0.937 2.696 2.696", "Ge 0.937 -2.696 -2.696", "Ge -3.370 -1.450 1.450", "Ge -3.370 1.450 -1.450", "Ge 1.014 2.712 -2.713", "Ge 1.014 -2.713 2.713"], "other_forms": [{"energy_over_it_eV": 0.05, "site": "Ge site, beside 4 Ge", "point_group": "3m", "keeps_the_site's_symmetry": false, "dopant's_move_ang": 0.83, "bonds_ang": ["Ge 2.043", "Ge 2.043", "Ge 2.043", "Ge 3.087"]}, {"energy_over_it_eV": 0.28, "site": "Ge site, beside 4 Ge", "point_group": "-43m", "keeps_the_site's_symmetry": true, "dopant's_move_ang": 0.0, "bonds_ang": ["Ge 2.233", "Ge 2.233", "Ge 2.233", "Ge 2.233"]}], "notes": ["Another site or form lies close, and the other methods might prefer it."]}, "lattice_strain": {"method": "r²SCAN in VASP 6.6.1 (our patched build): the doped cell's stress, less the undoped cell's and corrected for the plane waves' cutoff and the forces left on its atoms, over the host's stiffness. This is the strain that would free the cell, to first order, averaged over the dopant's orientations. It includes the free carriers' own effect. The bands below are at the undoped lattice, and the gap's further change is the undoped host's under this strain, in r²SCAN.", "known_error": "Against measured lattices, for 17 dopants in Si, Ge, diamond, GaAs, GaSb and two oxides, the median error in the strain over the dopants' density was 0.25 Å³, or 9%, with every sign right, which passed our check. In those oxides, Nb's in SrTiO₃ was 1% too large, and Sn's in In₂O₃ 37% too small. It has no layered host.", "mean_linear_strain_percent": -0.265, "linear_strain_over_the_dopants'_density_ang3": -3.88, "gap's_further_change_eV": 0.027}, "bands": {"method": "Each method is a self-consistent run in VASP 6.6.1 (our patched build) on the structure above, with a Gaussian smearing of 0.08 eV and no spin–orbit coupling. Our own script unfolds its orbitals by projecting them on the host's Bloch states. A doped cell's band edge is where most of the weight of the host's edge state has gone, so the dopant's own states may lie in the gap beyond it. Where the dopant splits degenerate states, an edge or valley is the mean of those that fold onto one k-point of the cell. Changes are from the same cell with no dopant, and an edge's own shift is against the mean potential at the cores of the host's atoms beyond the dopant's neighbours. A share on an atom is that of the weight within all the atoms' spheres. Carriers count as free where over half of their orbital (or 35%, if that gives a whole number of them) lies on the host's few states nearest the edge, or nearly all on its nearest dozen, and the edge itself holds some. Two filled orbitals that share one such state evenly count as one. The plane waves reach 430 eV, with the PAW files Ge_GW and O_GW. Levels are from the doped cell's valence edge, and their ranges are over the k-points that were run. The dopant's own are the states with over a quarter of their weight on it, within the energies that were looked at. For these levels, an edge that isn't well defined is taken as the undoped cell's, aligned by the potential at the cores, or, in a cell with no free carriers or partly filled band, as its lowest empty level, if that is higher.", "known_error": "Which of a dopant's carriers are bound, and its own levels, weren't checked against measurements, and one dopant in a cell can't be a mixture of charge states. Mo on 6.25% of In₂O₃'s In sites has no free electrons here in HSE06, though measured Mo-doped films have 2 to 5×10²⁰ cm⁻³. In our tests on F in ZnO and Al in Si, a cutoff of 620 eV with finer grids moved the meta-GGAs' change of gap, Fermi level and mass by at most 1%. For Al in 54 atoms of Si, a finer k-mesh moved HSE06's by 3%, 1% and under 1%. The array's shape matters. For 147 dopants in two shapes of cell, scaled to one concentration, r²SCAN's change of gap differed by a median of 0.012 eV (28% of it), and for one in ten by over 0.04 eV, or more than its own size.", "HSE06, a screened hybrid": {"k_mesh": "2×2×2, shifted off Γ", "spin": "It was run without spin.", "outcome": "It gives no free carriers.", "undoped_gap_eV": 0.734, "conduction_edge": {"shift_eV": 0.056, "weight_kept_percent": 81, "on_the_dopant_percent": 0.3, "split_between": [{"shift_eV": -0.136, "weight_percent": 25}, {"shift_eV": -0.001, "weight_percent": 9}, {"shift_eV": 0.066, "weight_percent": 24}, {"shift_eV": 0.19, "weight_percent": 28}]}, "valence_edge": {"note": "It isn't well defined, since the dopant spreads its weight over levels that lie well apart.", "split_between": [{"shift_eV": -0.275, "weight_percent": 17}, {"shift_eV": -0.163, "weight_percent": 29}, {"shift_eV": -0.015, "weight_percent": 28}, {"shift_eV": 0.584, "weight_percent": 15}]}, "gap_between_the_cell's_filled_and_empty_bands_at_the_k_points_run_eV": 0.08, "next_valleys": [{"band": "conduction", "at": "Γ", "from_the_edge_when_undoped_eV": -0.043, "change_eV": -0.012}, {"band": "conduction", "at": "0.81 of the way from Γ to X", "from_the_edge_when_undoped_eV": 0.323, "change_eV": -0.083}], "impurity_bands_in_the_gap": [{"range_at_its_few_k_points_eV": [0.06, 0.6], "on_the_dopant_percent": 3, "on_its_neighbours_percent": 38, "can_hold_electrons": 2}], "energies_looked_at_eV": [-1.2, 2.1], "notes": ["Its k-mesh is too coarse to give a wide band's mean level or filling, and may part one such band into several entries.", "In this method the undoped conduction band has another state 0.03 eV further into the gap than the edge that is followed, and so a narrower gap than is given."]}, "r²SCAN, a meta-GGA": {"k_mesh": "6×6×6, shifted off Γ", "spin": "It was run without spin.", "outcome": "The dopant mixes so strongly with the host's valence band that its holes are neither clearly free nor clearly bound, so they are given no number, Fermi level or mass.", "undoped_gap_eV": 0.448, "conduction_edge": {"shift_eV": 0.062, "weight_kept_percent": 79, "on_the_dopant_percent": 0.3, "split_between": [{"shift_eV": -0.115, "weight_percent": 18}, {"shift_eV": -0.009, "weight_percent": 10}, {"shift_eV": 0.07, "weight_percent": 24}, {"shift_eV": 0.203, "weight_percent": 26}]}, "valence_edge": {"note": "It isn't well defined, since the dopant spreads its weight over levels that lie well apart.", "split_between": [{"shift_eV": -0.322, "weight_percent": 13}, {"shift_eV": -0.162, "weight_percent": 29}, {"shift_eV": -0.054, "weight_percent": 25}, {"shift_eV": 0.377, "weight_percent": 18}]}, "gap_between_the_cell's_filled_and_empty_bands_at_the_k_points_run_eV": -0.111, "next_valleys": [{"band": "conduction", "at": "Γ", "from_the_edge_when_undoped_eV": -0.061, "change_eV": 0.001}, {"band": "conduction", "at": "0.81 of the way from Γ to X", "from_the_edge_when_undoped_eV": 0.346, "change_eV": null}], "impurity_bands_in_the_gap": [{"mean_eV": 0.12, "range_eV": [-0.17, 0.42], "filled_percent": 3, "on_the_dopant_percent": 3, "on_its_neighbours_percent": 36, "can_hold_electrons": 2}], "energies_looked_at_eV": [-1.3, 1.9], "notes": ["The cell's own gap is negative, as its filled and empty bands overlap.", "In this method the undoped conduction band has another state 0.06 eV further into the gap than the edge that is followed, and so a narrower gap than is given."]}, "TASK, a meta-GGA made for band gaps": {"k_mesh": "6×6×6, shifted off Γ", "spin": "It was run without spin.", "outcome": "The dopant mixes so strongly with the host's valence band that its holes are neither clearly free nor clearly bound, so they are given no number, Fermi level or mass.", "undoped_gap_eV": 0.786, "conduction_edge": {"shift_eV": 0.059, "weight_kept_percent": 85, "on_the_dopant_percent": 0.4, "split_between": [{"shift_eV": -0.185, "weight_percent": 16}, {"shift_eV": -0.016, "weight_percent": 10}, {"shift_eV": 0.076, "weight_percent": 24}, {"shift_eV": 0.184, "weight_percent": 34}]}, "valence_edge": {"note": "It isn't well defined, since the dopant spreads its weight over levels that lie well apart.", "split_between": [{"shift_eV": -0.334, "weight_percent": 14}, {"shift_eV": -0.174, "weight_percent": 29}, {"shift_eV": -0.024, "weight_percent": 28}, {"shift_eV": 0.479, "weight_percent": 18}]}, "gap_between_the_cell's_filled_and_empty_bands_at_the_k_points_run_eV": -0.068, "next_valleys": [{"band": "conduction", "at": "Γ", "from_the_edge_when_undoped_eV": -0.077, "change_eV": -0.013}, {"band": "conduction", "at": "0.81 of the way from Γ to X", "from_the_edge_when_undoped_eV": 0.439, "change_eV": 0.007}], "impurity_bands_in_the_gap": [{"mean_eV": 0.19, "range_eV": [-0.09, 0.49], "filled_percent": 2, "on_the_dopant_percent": 3, "on_its_neighbours_percent": 38, "can_hold_electrons": 2}], "energies_looked_at_eV": [-1.2, 2.3], "notes": ["The cell's own gap is negative, as its filled and empty bands overlap.", "In this method the undoped conduction band has another state 0.08 eV further into the gap than the edge that is followed, and so a narrower gap than is given."]}, "LAK, a meta-GGA made for gaps and bonding": {"k_mesh": "6×6×6, shifted off Γ", "spin": "It was run without spin.", "outcome": "It gives no free carriers.", "undoped_gap_eV": 0.754, "conduction_edge": {"shift_eV": 0.051, "weight_kept_percent": 83, "on_the_dopant_percent": 0.4, "split_between": [{"shift_eV": -0.149, "weight_percent": 18}, {"shift_eV": 0.062, "weight_percent": 34}, {"shift_eV": 0.158, "weight_percent": 31}]}, "valence_edge": {"note": "It isn't well defined, since the dopant spreads its weight over levels that lie well apart.", "split_between": [{"shift_eV": -0.267, "weight_percent": 16}, {"shift_eV": -0.156, "weight_percent": 29}, {"shift_eV": -0.018, "weight_percent": 28}, {"shift_eV": 0.492, "weight_percent": 16}]}, "gap_between_the_cell's_filled_and_empty_bands_at_the_k_points_run_eV": 0.011, "next_valleys": [{"band": "conduction", "at": "Γ", "from_the_edge_when_undoped_eV": 0.032, "change_eV": -0.037}, {"band": "conduction", "at": "0.81 of the way from Γ to X", "from_the_edge_when_undoped_eV": 0.301, "change_eV": 0.032}], "impurity_bands_in_the_gap": [{"mean_eV": 0.25, "range_eV": [-0.01, 0.52], "filled_percent": 1, "on_the_dopant_percent": 3, "on_its_neighbours_percent": 40, "can_hold_electrons": 2}], "energies_looked_at_eV": [-1.2, 2.1]}, "agreement": "The methods that give one agree on the number of free carriers."}, "run_times": ["PBEsol relaxation of a doped cell in VASP, 6 runs (64 atoms): 266 to 358 s each on 8 vCPUs (AMD EPYC).", "r²SCAN relaxation of a doped cell in VASP, 7 runs (64 atoms): 308 to 1,337 s each on 32 vCPUs (AMD EPYC, Intel Xeon).", "r²SCAN bands of the doped cell in VASP (64 atoms): 944 s on 32 vCPUs (Intel Xeon).", "r²SCAN stress of the doped cell in VASP (64 atoms): 2,426 s on 32 vCPUs (AMD EPYC).", "r²SCAN stress of the undoped cell in VASP (64 atoms): 1,001 s on 16 vCPUs (AMD EPYC).", "r²SCAN bands of the undoped cell in VASP (64 atoms): 420 s on 32 vCPUs (AMD EPYC).", "TASK bands of the doped cell in VASP (64 atoms): 1,224 s on 32 vCPUs (Intel Xeon).", "TASK bands of the undoped cell in VASP (64 atoms): 325 s on 32 vCPUs (AMD EPYC).", "LAK bands of the doped cell in VASP (64 atoms): 1,947 s on 32 vCPUs (AMD EPYC).", "LAK bands of the undoped cell in VASP (64 atoms): 524 s on 32 vCPUs (AMD EPYC).", "HSE06 bands of the doped cell in VASP (64 atoms): 1,770 s on 32 vCPUs (AMD EPYC).", "HSE06 bands of the undoped cell in VASP (64 atoms): 1,553 s on 32 vCPUs (AMD EPYC)."]}